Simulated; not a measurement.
{"formula": "MnFeCl5", "space_group": "C2/c", "property": "relaxed structure and formation energy", "method": {"name": "r²SCAN+U+rVV10 (U = 1.7 eV on Mn and 2.5 eV on Fe)", "program": "dft", "known_error": "On oxides and halides with a U in our tests, it missed measured formation enthalpies by 0.03 eV per atom and volumes by 2% on average. Its competing phases and elements may have used any of our builds. Put on one zero, their energies agreed within 0.13 meV per atom in nine of ten, but about one magnetic run in fifty ended in another state."}, "notes": ["A learned potential took the relaxation's first steps, and DFT finished it. No distortion of lower symmetry was looked for, except any that an order of spins or orbitals brings, so the crystal may be unstable against one.", "The hull is built from a list of measured and predicted phases of these elements, in the same method. Most of those were relaxed by a learned potential and then loosely by DFT, which in a few left the potential's cell as it was.", "The energies of the metals with a U, and of O₂, F₂ and Cl₂, each have a shift that is fitted to measured formation enthalpies.", "A label such as Cl1 counts that element's sites, in the structure's order.", "The formation energy is relative to Mn's fitted energy, Fe's fitted energy and Cl₂'s fitted energy.", "Our list of phases has no other structure of this formula, so none was compared.", "In our tests on five chlorides and bromides, the gap in r²SCAN with a U was up to 1.5 eV too narrow.", "r²SCAN+U+rVV10 can choose the wrong magnetic order, or give one to a crystal that really has none."], "structure": {"cell": {"a": 9.672, "b": 9.164, "c": 9.34, "beta": 118.78}, "sites": [["Mn", "4a", 0, 0, 0], ["Fe", "4e", 0, 0.4039, 0.25], ["Cl", "4e", 0, 0.9253, 0.25], ["Cl", "8f", 0.0336, 0.273, 0.4632], ["Cl", "8f", 0.2047, 0.4472, 0.8407]], "relaxed_in": "r²SCAN+U+rVV10 (U = 1.7 eV on Mn and 2.5 eV on Fe)", "before_relaxation": {"source": "a calculated one from the Alexandria database", "space_group": "C2/c", "cell": {"a": 9.742, "b": 9.891, "c": 9.312, "beta": 119.28}, "sites": [["Mn", "4a", 0, 0, 0], ["Fe", "4e", 0, 0.38, 0.25], ["Cl", "4e", 0, 0.94, 0.25], ["Cl", "8f", 0.0188, 0.2606, 0.461], ["Cl", "8f", 0.2023, 0.4747, 0.8421]]}}, "values": {"formation_energy_eV_per_atom": -1.232, "energy_above_hull_meV_per_atom": 70, "band_gap_eV": 1.14, "gap_is_direct": false, "least_direct_gap_eV": 1.24, "density_g_per_cm3": 2.64, "volume_Å3_per_atom": 25.91, "magnetic_order": "ferrimagnetic", "kind_of_order_is_decided_in_this_method": true, "net_moment_μB_per_formula_unit": 0.0, "dimensions_of_bonding": 3, "is_polar": false, "nearest_neighbours_Å": {"Fe–Cl": 2.21, "Mn–Cl": 2.43}, "neighbours": {"Mn": "6 Cl (2 at 2.43, 2 at 2.55 and 2 at 2.57 Å) [MnCl₆ octahedron, angles 85 to 95°]", "Fe": "4 Cl at 2.21 Å [FeCl₄ tetrahedron, angles 104 to 114°]", "Cl1": "2 Mn at 2.43 Å (147° apart)", "Cl2": "1 Fe at 2.21 Å and 1 Mn at 2.57 Å (Fe–Cl–Mn 133°)", "Cl3": "1 Fe at 2.21 Å and 1 Mn at 2.55 Å (Fe–Cl–Mn 131°)"}, "lowest_mixture_of_other_formulas": [{"formula": "FeCl3", "space_group": "R-3", "share_of_atoms": 0.571, "formation_energy_eV_per_atom": -1.054, "structure_is_from": "the Materials Project"}, {"formula": "MnCl2", "space_group": "R-3m", "share_of_atoms": 0.429, "formation_energy_eV_per_atom": -1.635, "structure_is_from": "the Materials Project"}], "energy_above_that_mixture_meV_per_atom": 70}, "notes_on_the_results": {"notes": ["Through its 6 Cl, Mn shares corners with 2 Mn (Mn–Cl–Mn 147°) and 4 Fe. Through its 4 Cl, Fe shares corners with 4 Mn.", "Occupations of the d shells' natural orbitals, out of 1 for each spin, with U = 2.5 eV on Fe and 1.7 eV on Mn: Mn, majority 1.00 × 3, 0.98 × 2 and minority 0.11, 0.09, 0.03 × 2, 0.02; Fe, majority 1.00 × 3, 0.99 × 2 and minority 0.26, 0.24, 0.23, 0.14, 0.13.", "The band gap is indirect, from Γ to the zone-boundary point k = (0, 1, 0). Both edges of the gap belong to the spin of the positive moments. The least direct gap within one spin lies at Γ. Here k is in the reciprocal axes of the conventional cell."]}, "run_times": {"relaxation_and_ground_state": ["The learned potential PET-OMat, first guess at the structure, which DFT may not use (14 atoms): 9 s on 4 vCPUs (AMD EPYC).", "r²SCAN+U+rVV10 single point, 8 runs (14 atoms, spin-polarised): from 16 s to 45 s (both of those: 18 k-points, light settings) on 4 vCPUs (Intel Xeon), summing to 3.9 min.", "r²SCAN+U+rVV10 single point, 15 runs (spin-polarised): from 5 s (14 atoms, 36 k-points, light settings) to 23 s (14 atoms, 64 k-points, light settings) on 16 vCPUs, summing to 3.4 min.", "r²SCAN+U+rVV10 relaxation, 4 runs (14 atoms, spin-polarised): from 10 s (32 k-points, 2 steps) to 20 s (45 k-points, 6 steps) on 16 vCPUs, summing to 58 s.", "r²SCAN+U+rVV10 single point with band energies, 2 runs (14 atoms, 128 k-points, spin-polarised): 27 s (bands at 72 k-points) and 43 s (bands at 10 k-points) on 16 vCPUs (Intel Xeon).", "Together these used 1.7 vCPU-hours."]}}